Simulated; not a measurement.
{"formula": "HgSe", "space_group": "P3_221", "property": "point defect", "of": {"defect": "interstitial H"}, "method": {"name": "HSE06 supercell at one k-point, with the atoms held where r²SCAN+rVV10 left them after a search in PBEsol, and corrected for its size", "program": "VASP 6.6.1, with our DFT code for the band gap and the permittivities, and pydefect 0.10.1 for the correction", "known_error": "Hydrogen's levels were 0.09 eV from measured ones on average in eight semiconductors."}, "notes": ["Charges from +1 to −1 were calculated, in a supercell of 54 atoms whose images lie 12.3 Å apart. There, at one mean-value k-point, away from Γ, VASP relaxed ten defect structures with PBEsol, and then, with r²SCAN+rVV10, the best at each charge that the defect held. A relaxation stops, often at its first step in the second functional, once it is predicted to gain under 4 meV more in the first or 8 meV in the second, and that gain is counted. One that runs out of steps may have up to 50 meV left. The size correction (after Kumagai and Oba) uses a static permittivity of 20 to 29 by axis.", "Only the nearest neighbours are listed, so longer bonds may be left out.", "A shallow level's depth isn't the hybrid's own, since the model takes its mass and permittivity from the study in r²SCAN.", "The remaining notes are on the crystal's structure and ground state.", "Without spin–orbit coupling, a narrow gap in r²SCAN+rVV10 of a compound of Sb, Te, Hg or Tl can be too wide as well as too narrow."], "structure": {"cell": {"a": 4.299, "c": 9.793}, "sites": [["Hg", "3a", 0.3041, 0, "2/3"], ["Se", "3b", 0.4857, 0, "1/6"]], "relaxed_in": "r²SCAN+rVV10", "starting_structure": "a calculated one from the Materials Project"}, "values": {"host_band_gap_eV": 1.42, "stable_charges": [1, 0], "transition_levels": [{"charges": "+1/0", "above_valence_band_eV": 1.41, "below_conduction_band_eV": 0.01, "kind": "shallow donor"}]}, "ground_state": {"method": "r²SCAN+rVV10", "program": "our DFT code", "energy_above_hull_meV_per_atom": 0, "magnetic_order": "none"}, "notes_on_the_results": {"notes": ["VASP then ran HSE06 on two of the defect's structures and on the perfect cell, with the atoms held. Those are the states that were stable in r²SCAN or might become so, and the hybrid hasn't tested any other charge. The valence-band top is the perfect cell's highest level, moved by r²SCAN's step from its k-point to the true top, and the gap of 1.4 eV is HSE06's by our DFT code. These values leave out spin–orbit coupling, which narrows the ground state's gap by 0.02 eV.", "As the Fermi level rises through the gap, the defect's charge goes from +1 to 0. (+1/0) is shallow: no deeper state of its electron was found, and a hydrogen-like model with a calculated band mass of 0.57 free-electron masses binds it by roughly 0.015 eV. No negative state was found to be stable in the gap (though the crossing (+1/−1) lies only 0.13 eV inside the conduction band).", "Counting from the valence-band top, the study from r²SCAN+rVV10's energies, in the same gap, has (+1/−1) at 1.35 eV.", "At a charge of +1, it has 1 Se at 1.49 Å."]}, "run_times": {"this_property": ["Our DFT code, r²SCAN single point, 2 runs (6 atoms): 6 s (81 k-points) and 8 s (243 k-points) on 4 vCPUs.", "Our DFT code, r²SCAN single point with band energies, 5 runs (6 atoms): from 3 s (81 k-points, bands at 19 k-points) to 16 s (81 k-points, bands at 69 k-points) on 4 vCPUs, summing to 39 s.", "Our DFT code, HSE06 single point with band energies (6 atoms, 144 k-points, bands at 2 k-points): 47 s on 16 vCPUs (AMD EPYC).", "Our DFT code, r²SCAN DFPT Γ-point phonons, permittivity and Born charges with their ground state (6 atoms, 196 k-points, further k-points of its own for the field's response): 79 s on 4 vCPUs (AMD EPYC 9R45).", "pydefect, finite-size charge corrections, 12 runs: 2 s each on 4 vCPUs, summing to 24 s.", "Its runs, timed or not, include those on the perfect crystal, and the semilocal search for the defect's structures."]}}